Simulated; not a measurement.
{"formula": "IrAs2", "space_group": "P2_1/c", "property": "an insulator's gap by self-consistent GW, the same whatever the starting functional", "method": {"name": "QSGW, starting from the crystal as relaxed in r²SCAN", "program": "VASP 6.6.1; our DFT code", "as_run": ["QSGW, by VASP on top of our DFT code's G₀W₀, on the structure that r²SCAN relaxed in our DFT code, without spin–orbit coupling or phonons. Starting from HSE06, the levels and orbitals are iterated in both G and the screening."], "by_quantity": ["band gap, least direct gap: QSGW"], "in_general": "Quasiparticle self-consistent GW iterates the levels and orbitals until they reproduce themselves, so it doesn't depend on the starting functional. Its screening lacks the attraction between electrons and holes and is too weak, so its gaps were 0.55 eV wider than measured ones on average over 154 crystals (Großmann and colleagues, 2025). Spin–orbit coupling and phonons, which both narrow gaps, are left out. Our DFT code calculates the first step and VASP the further cycles. Our own scripts extrapolate the first step in plane waves and k-points, add the cycles' change, corrected for their coarse mesh, and interpolate onto denser bands."}, "notes": ["QSGW, by VASP on top of our DFT code's G₀W₀, on the structure that r²SCAN relaxed in our DFT code, without spin–orbit coupling or phonons. Starting from HSE06, the levels and orbitals are iterated in both G and the screening."], "structure": {"cell": {"a": 6.09, "b": 6.097, "c": 6.189, "beta": 112.89}, "sites": [["Ir", "4e", 0.2275, 0.0004, 0.2085], ["As", "4e", 0.1616, 0.1291, 0.8161], ["As", "4e", 0.3456, 0.6256, 0.1265]], "relaxed_in": "r²SCAN", "starting_structure": "a measured one from the Crystallography Open Database"}, "values": {"band_gap_by_QSGW_in_eV": 1.17, "least_direct_gap_by_QSGW_in_eV": 1.35}, "notes_on_the_results": {"notes": ["Band gap by QSGW: 1.17 eV, indirect, from a point near k = (0.41, 0.49, −0.55) to Γ. The least direct gap is 1.35 eV, at the zone-boundary point k = (0.5, 0.5, −0.5). In r²SCAN the valence-band top lies elsewhere, at the zone-boundary point k = (0.5, 0, 0). Here k is in the reciprocal axes of the conventional cell.", "Between the two edge states HSE06 gives a gap of 1.29 eV, one step of GW from it gives 1.36 and QSGW gives 1.17.", "Spin–orbit coupling narrows r²SCAN's gap by 0.04 eV, which isn't included."], "on_the_method": {"caveats": ["The numerical error is about ±0.19 eV, its largest part from the wide broadening with which the cycles were run."], "uncertainty_of_the_calculation": {"band gap": "0.19 eV"}}}, "run_times": {"this_calculation": ["Our DFT code, G₀W₀@HSE06 quasiparticle energies with their ground state, 2 runs (12 atoms, 575 bands, 100 eV screening cutoff): 42 s (16 k-points) and 64 s (36 k-points) on 16 vCPUs.", "Our DFT code, G₀W₀@r²SCAN quasiparticle energies with their ground state, 3 runs (12 atoms, 4 k-points): from 18 s (575 bands, 100 eV screening cutoff) to 52 s (1,141 bands, 165 eV screening cutoff) on 4 vCPUs (Intel Xeon), summing to 1.7 min.", "Our DFT code, G₀W₀@r²SCAN quasiparticle energies with their ground state (12 atoms, 4 k-points, 2,137 bands, 260 eV screening cutoff): 44 s on 16 vCPUs (Intel Xeon).", "Our DFT code, r²SCAN single point with band energies, 3 runs (12 atoms, 5×5×5 k-mesh): from 8 s (bands at 2 k-points) to 25 s (bands at 14 k-points) on 4 vCPUs, summing to 56 s.", "Our DFT code, r²SCAN+SOC single point with band energies (12 atoms, 72 k-points, with a search for the band edges over many further k-points): 15 s on 16 vCPUs (AMD EPYC)."]}}